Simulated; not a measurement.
{"material": "amorphous Zr₀.₉Sr₀.₁O₁.₉ on 4H-SiC", "family": "amorphous insulators on GaN and silicon carbide", "design": {"channel": "4H-SiC", "host": "Zr", "guest": "Sr", "share": 0.1, "nitrogen": 0}, "what": "one periodic stack of amorphous Zr₀.₉Sr₀.₁O₁.₉ and 4H-SiC(0001), with two interfaces", "formula": "Sr3Zr29C120H24O73Si120", "method": "Quenched from the melt with the learned potential PET-MAD, and partly relaxed in r²SCAN with the channel's inner planes held. The barriers use this stack's line-up, HSE06 edges for the channel, and dielectric-dependent PBE0 edges for the vibrating glass. The channel is two mirrored halves, whose backs are capped with hydrogen and face each other across a gap.", "check_against_measurements": {"summary": "Barriers for holes were compared with 18 photoemission values from three groups, mostly of simple oxides on GaN. A change of insulator within one group's values was 0.63 eV off, against 1.03 eV for predicting no change, but among the metal oxides alone it was hardly better than predicting no change. Barriers for electrons failed the same check (1.6 eV off, no better than no change), and oxynitrides, the interface's own dipole and the other properties are unchecked.", "properties": {"barrier for holes": {"bar": "missed, with an error in a change of 0.63 eV, where 0.5 was allowed and predicting no change gives 1.03", "least_change_taken_as_resolved": "0.65 eV"}}, "failed": {"barrier for electrons": "an error in a change of 1.63 eV, against a bar of 0.50 and 1.60 for predicting no change"}}, "known_limit": "Against 12 measured cases on GaN and SiC, ten of this method's conduction edges were within about 0.8 eV, as often high as low. MgO's was about 3 eV too low, and that of an oxide of Al and Ti 1.5 eV too high. So a change in the barrier for electrons between insulators was no better than predicting none.", "caveats": ["By our own rule, a cell is partly crystallised if its cations' strongest Bragg peak is over half a perfect crystal's. Glassy ones have 0.15 to 0.4 of it, and some lie between.", "The hybrid's gaps of these glasses can miss those of real films by about 2 eV either way. Silica's is 9.9 eV against a measured 8.9 (Afanas'ev and Stesmans, 2000), and MgO's barriers on GaN are 2.3 eV for holes and 0.1 for electrons, against a measured 1.2 and 2.8 (Supardan and colleagues, 2019)."], "quench_ps": 13.8, "partly_crystallised": false, "strongest_bragg_peak_of_the_cations": 0.245, "barriers_ev": {"electrons": 0.594, "holes": 1.842}, "r2scan_gap_at_one_k_point_ev": 1.397, "largest_force_left_ev_angstrom": 0.18, "structure_from_learned_potential": {"lattice_angstrom": [[9.228, 5.328, 0.0], [-9.228, 5.328, 0.0], [0.0, 0.0, 44.736]], "sites_fractional": [["Si", 0.001, 0.4997, 0.6131], ["Si", 0.1658, 0.8392, 0.6147], ["Si", 0.9973, 0.9972, 0.6109], ["Si", 0.165, 0.3362, 0.6114], ["Si", 0.3341, 0.6703, 0.6132], ["Si", 0.335, 0.1712, 0.6046], ["Si", 0.504, 0.511, 0.6162], ["Si", 0.6681, 0.8382, 0.6126], ["Si", 0.4992, 0.0046, 0.6134], ["Si", 0.6699, 0.3333, 0.6139], ["Si", 0.8355, 0.6689, 0.614], ["Si", 0.8332, 0.1681, 0.611], ["C", 0.168, 0.6726, 0.6001], ["C", 0.3316, 0.0018, 0.5983], ["C", 0.1656, 0.168, 0.5983], ["C", 0.3351, 0.5031, 0.5996], ["C", 0.4994, 0.8367, 0.5991], ["C", 0.5019, 0.3404, 0.6003], ["C", 0.6687, 0.6698, 0.5995], ["C", 0.834, 0.001, 0.5975], ["C", 0.6654, 0.1665, 0.5983], ["C", 0.8349, 0.5021, 0.5993], ["C", 0.0011, 0.8338, 0.5985], ["C", 0.0003, 0.335, 0.5972], ["Si", 0.1666, 0.6679, 0.5571], ["Si", 0.3327, 0.9992, 0.5556], ["Si", 0.1658, 0.1668, 0.5553], ["Si", 0.3342, 0.5013, 0.5568], ["Si", 0.5, 0.8339, 0.5567], ["Si", 0.5012, 0.3359, 0.5563], ["Si", 0.6669, 0.667, 0.557], ["Si", 0.8328, 0.9994, 0.5559], ["Si", 0.6666, 0.1665, 0.5564], ["Si", 0.8339, 0.5004, 0.557], ["Si", 0.9997, 0.8323, 0.5564], ["Si", 0.9998, 0.3341, 0.5559], ["C", 0.1667, 0.5, 0.5423], ["C", 0.3333, 0.8333, 0.5423], ["C", 0.1667, 1.0, 0.5423], ["C", 0.3333, 0.3333, 0.5423], ["C", 0.5, 0.6667, 0.5423], ["C", 0.5, 0.1667, 0.5423], ["C", 0.6667, 0.5, 0.5423], ["C", 0.8333, 0.8333, 0.5423], ["C", 0.6667, 1.0, 0.5423], ["C", 0.8333, 0.3333, 0.5423], ["C", 0.0, 0.6667, 0.5423], ["C", 0.0, 0.1667, 0.5423], ["Si", 0.1667, 0.5, 0.5], ["Si", 0.3333, 0.8333, 0.5], ["Si", 0.1667, 1.0, 0.5], ["Si", 0.3333, 0.3333, 0.5], ["Si", 0.5, 0.6667, 0.5], ["Si", 0.5, 0.1667, 0.5], ["Si", 0.6667, 0.5, 0.5], ["Si", 0.8333, 0.8333, 0.5], ["Si", 0.6667, 1.0, 0.5], ["Si", 0.8333, 0.3333, 0.5], ["Si", 0.0, 0.6667, 0.5], ["Si", 0.0, 0.1667, 0.5], ["C", 0.1667, 0.6667, 0.4859], ["C", 0.3333, 0.0, 0.4859], ["C", 0.1667, 0.1667, 0.4859], ["C", 0.3333, 0.5, 0.4859], ["C", 0.5, 0.8333, 0.4859], ["C", 0.5, 0.3333, 0.4859], ["C", 0.6667, 0.6667, 0.4859], ["C", 0.8333, 0.0, 0.4859], ["C", 0.6667, 0.1667, 0.4859], ["C", 0.8333, 0.5, 0.4859], ["C", 0.0, 0.8333, 0.4859], ["C", 0.0, 0.3333, 0.4859], ["Si", 0.1667, 0.6667, 0.4437], ["Si", 0.3333, 0.0, 0.4437], ["Si", 0.1667, 0.1667, 0.4437], ["Si", 0.3333, 0.5, 0.4437], ["Si", 0.5, 0.8333, 0.4437], ["Si", 0.5, 0.3333, 0.4437], ["Si", 0.6667, 0.6667, 0.4437], ["Si", 0.8333, 0.0, 0.4437], ["Si", 0.6667, 0.1667, 0.4437], ["Si", 0.8333, 0.5, 0.4437], ["Si", 0.0, 0.8333, 0.4437], ["Si", 0.0, 0.3333, 0.4437], ["C", 1.0, 0.5, 0.4298], ["C", 0.1667, 0.8333, 0.4298], ["C", 0.0, 0.0, 0.4298], ["C", 0.1667, 0.3333, 0.4298], ["C", 0.3333, 0.6667, 0.4298], ["C", 0.3333, 0.1667, 0.4298], ["C", 0.5, 0.5, 0.4298], ["C", 0.6667, 0.8333, 0.4298], ["C", 0.5, 1.0, 0.4298], ["C", 0.6667, 0.3333, 0.4298], ["C", 0.8333, 0.6667, 0.4298], ["C", 0.8333, 0.1667, 0.4298], ["Si", 1.0, 0.5, 0.3874], ["Si", 0.1667, 0.8333, 0.3874], ["Si", 0.0, 0.0, 0.3874], ["Si", 0.1667, 0.3333, 0.3874], ["Si", 0.3333, 0.6667, 0.3874], ["Si", 0.3333, 0.1667, 0.3874], ["Si", 0.5, 0.5, 0.3874], ["Si", 0.6667, 0.8333, 0.3874], ["Si", 0.5, 1.0, 0.3874], ["Si", 0.6667, 0.3333, 0.3874], ["Si", 0.8333, 0.6667, 0.3874], ["Si", 0.8333, 0.1667, 0.3874], ["C", 0.1667, 0.6667, 0.3734], ["C", 0.3333, 0.0, 0.3734], ["C", 0.1667, 0.1667, 0.3734], ["C", 0.3333, 0.5, 0.3734], ["C", 0.5, 0.8333, 0.3734], ["C", 0.5, 0.3333, 0.3734], ["C", 0.6667, 0.6667, 0.3734], ["C", 0.8333, 0.0, 0.3734], ["C", 0.6667, 0.1667, 0.3734], ["C", 0.8333, 0.5, 0.3734], ["C", 0.0, 0.8333, 0.3734], ["C", 0.0, 0.3333, 0.3734], ["H", 0.1667, 0.6667, 0.3494], ["H", 0.3333, 0.0, 0.3494], ["H", 0.1667, 0.1667, 0.3494], ["H", 0.3333, 0.5, 0.3494], ["H", 0.5, 0.8333, 0.3494], ["H", 0.5, 0.3333, 0.3494], ["H", 0.6667, 0.6667, 0.3494], ["H", 0.8333, 0.0, 0.3494], ["H", 0.6667, 0.1667, 0.3494], ["H", 0.8333, 0.5, 0.3494], ["H", 0.0, 0.8333, 0.3494], ["H", 0.0, 0.3333, 0.3494], ["Si", 0.0016, 0.5031, 0.9993], ["Si", 0.1652, 0.8355, 0.0012], ["Si", 0.0057, 0.0063, 0.9989], ["Si", 0.1714, 0.336, 0.9978], ["Si", 0.3321, 0.671, 0.9991], ["Si", 0.3374, 0.1683, 0.0016], ["Si", 0.502, 0.5051, 0.9995], ["Si", 0.6684, 0.8363, 0.9994], ["Si", 0.4977, 0.0006, 0.0003], ["Si", 0.6691, 0.3396, 0.9991], ["Si", 0.8348, 0.6737, 0.9988], ["Si", 0.832, 0.1711, 0.9989], ["C", 0.166, 0.6681, 0.0142], ["C", 0.3338, 0.0005, 0.0151], ["C", 0.1694, 0.171, 0.0136], ["C", 0.3335, 0.5035, 0.0129], ["C", 0.5011, 0.835, 0.0135], ["C", 0.5029, 0.3385, 0.0138], ["C", 0.6678, 0.6706, 0.0138], ["C", 0.8358, 0.0045, 0.0126], ["C", 0.6655, 0.1694, 0.0135], ["C", 0.8362, 0.5058, 0.0131], ["C", 0.0001, 0.8383, 0.014], ["C", 0.0024, 0.3352, 0.0124], ["Si", 0.1663, 0.6665, 0.0563], ["Si", 0.3336, 0.9999, 0.0568], ["Si", 0.1666, 0.1675, 0.0561], ["Si", 0.333, 0.5004, 0.0557], ["Si", 0.5001, 0.8333, 0.056], ["Si", 0.5009, 0.3346, 0.0561], ["Si", 0.6669, 0.6674, 0.056], ["Si", 0.8339, 0.0008, 0.0557], ["Si", 0.6664, 0.1672, 0.0559], ["Si", 0.8341, 0.5013, 0.0558], ["Si", 0.9997, 0.8342, 0.0562], ["Si", 0.0006, 0.3335, 0.0556], ["C", 0.1667, 0.5, 0.0702], ["C", 0.3333, 0.8333, 0.0702], ["C", 0.1667, 1.0, 0.0702], ["C", 0.3333, 0.3333, 0.0702], ["C", 0.5, 0.6667, 0.0702], ["C", 0.5, 0.1667, 0.0702], ["C", 0.6667, 0.5, 0.0702], ["C", 0.8333, 0.8333, 0.0702], ["C", 0.6667, 1.0, 0.0702], ["C", 0.8333, 0.3333, 0.0702], ["C", 0.0, 0.6667, 0.0702], ["C", 0.0, 0.1667, 0.0702], ["Si", 0.1667, 0.5, 0.1126], ["Si", 0.3333, 0.8333, 0.1126], ["Si", 0.1667, 1.0, 0.1126], ["Si", 0.3333, 0.3333, 0.1126], ["Si", 0.5, 0.6667, 0.1126], ["Si", 0.5, 0.1667, 0.1126], ["Si", 0.6667, 0.5, 0.1126], ["Si", 0.8333, 0.8333, 0.1126], ["Si", 0.6667, 1.0, 0.1126], ["Si", 0.8333, 0.3333, 0.1126], ["Si", 0.0, 0.6667, 0.1126], ["Si", 0.0, 0.1667, 0.1126], ["C", 0.1667, 0.6667, 0.1267], ["C", 0.3333, 0.0, 0.1267], ["C", 0.1667, 0.1667, 0.1267], ["C", 0.3333, 0.5, 0.1267], ["C", 0.5, 0.8333, 0.1267], ["C", 0.5, 0.3333, 0.1267], ["C", 0.6667, 0.6667, 0.1267], ["C", 0.8333, 0.0, 0.1267], ["C", 0.6667, 0.1667, 0.1267], ["C", 0.8333, 0.5, 0.1267], ["C", 0.0, 0.8333, 0.1267], ["C", 0.0, 0.3333, 0.1267], ["Si", 0.1667, 0.6667, 0.1689], ["Si", 0.3333, 0.0, 0.1689], ["Si", 0.1667, 0.1667, 0.1689], ["Si", 0.3333, 0.5, 0.1689], ["Si", 0.5, 0.8333, 0.1689], ["Si", 0.5, 0.3333, 0.1689], ["Si", 0.6667, 0.6667, 0.1689], ["Si", 0.8333, 0.0, 0.1689], ["Si", 0.6667, 0.1667, 0.1689], ["Si", 0.8333, 0.5, 0.1689], ["Si", 0.0, 0.8333, 0.1689], ["Si", 0.0, 0.3333, 0.1689], ["C", 1.0, 0.5, 0.1828], ["C", 0.1667, 0.8333, 0.1828], ["C", 0.0, 0.0, 0.1828], ["C", 0.1667, 0.3333, 0.1828], ["C", 0.3333, 0.6667, 0.1828], ["C", 0.3333, 0.1667, 0.1828], ["C", 0.5, 0.5, 0.1828], ["C", 0.6667, 0.8333, 0.1828], ["C", 0.5, 1.0, 0.1828], ["C", 0.6667, 0.3333, 0.1828], ["C", 0.8333, 0.6667, 0.1828], ["C", 0.8333, 0.1667, 0.1828], ["Si", 1.0, 0.5, 0.2251], ["Si", 0.1667, 0.8333, 0.2251], ["Si", 0.0, 0.0, 0.2251], ["Si", 0.1667, 0.3333, 0.2251], ["Si", 0.3333, 0.6667, 0.2251], ["Si", 0.3333, 0.1667, 0.2251], ["Si", 0.5, 0.5, 0.2251], ["Si", 0.6667, 0.8333, 0.2251], ["Si", 0.5, 1.0, 0.2251], ["Si", 0.6667, 0.3333, 0.2251], ["Si", 0.8333, 0.6667, 0.2251], ["Si", 0.8333, 0.1667, 0.2251], ["C", 0.1667, 0.6667, 0.2392], ["C", 0.3333, 0.0, 0.2392], ["C", 0.1667, 0.1667, 0.2392], ["C", 0.3333, 0.5, 0.2392], ["C", 0.5, 0.8333, 0.2392], ["C", 0.5, 0.3333, 0.2392], ["C", 0.6667, 0.6667, 0.2392], ["C", 0.8333, 0.0, 0.2392], ["C", 0.6667, 0.1667, 0.2392], ["C", 0.8333, 0.5, 0.2392], ["C", 0.0, 0.8333, 0.2392], ["C", 0.0, 0.3333, 0.2392], ["H", 0.1667, 0.6667, 0.2631], ["H", 0.3333, 0.0, 0.2631], ["H", 0.1667, 0.1667, 0.2631], ["H", 0.3333, 0.5, 0.2631], ["H", 0.5, 0.8333, 0.2631], ["H", 0.5, 0.3333, 0.2631], ["H", 0.6667, 0.6667, 0.2631], ["H", 0.8333, 0.0, 0.2631], ["H", 0.6667, 0.1667, 0.2631], ["H", 0.8333, 0.5, 0.2631], ["H", 0.0, 0.8333, 0.2631], ["H", 0.0, 0.3333, 0.2631], ["O", 0.017, 0.015, 0.9614], ["O", 0.1937, 0.6895, 0.9089], ["Zr", 0.8521, 0.6608, 0.8782], ["O", 0.4067, 0.1479, 0.7037], ["O", 0.155, 0.6292, 0.7689], ["O", 0.8111, 0.9941, 0.9104], ["Zr", 0.7621, 0.3465, 0.8268], ["O", 0.8158, 0.1746, 0.962], ["Zr", 0.5082, 0.5238, 0.9196], ["O", 0.1394, 0.6148, 0.829], ["O", 0.5582, 0.2343, 0.8443], ["O", 0.1289, 0.3496, 0.8386], ["O", 0.4899, 0.9089, 0.9035], ["Zr", 0.5213, 0.7117, 0.6802], ["O", 0.9753, 0.7483, 0.7685], ["O", 0.6857, 0.8079, 0.7981], ["O", 0.336, 0.6622, 0.6505], ["O", 0.6716, 0.1789, 0.9119], ["O", 0.4042, 0.2776, 0.793], ["O", 0.1126, 0.144, 0.8931], ["O", 0.3185, 0.6756, 0.9625], ["O", 0.1536, 0.8771, 0.7171], ["O", 0.6849, 0.3531, 0.9629], ["Zr", 0.472, 0.228, 0.7479], ["Zr", 0.0945, 0.453, 0.7981], ["O", 0.8677, 0.6852, 0.7115], ["O", 0.8351, 0.5016, 0.9015], ["O", 0.9871, 0.8411, 0.9032], ["O", 0.3485, 0.5511, 0.9071], ["O", 0.6214, 0.1677, 0.733], ["Zr", 0.7643, 0.997, 0.8123], ["O", 0.876, 0.2533, 0.8053], ["O", 0.6541, 0.8025, 0.7156], ["Zr", 0.8245, 0.3616, 0.9319], ["O", 0.8477, 0.4357, 0.7298], ["O", 0.4878, 0.9845, 0.9632], ["O", 0.6309, 0.2569, 0.787], ["O", 0.0007, 0.998, 0.6475], ["O", 0.1691, 0.8633, 0.6522], ["Sr", 0.6827, 0.4565, 0.6889], ["O", 0.0198, 0.4924, 0.6487], ["O", 0.3453, 0.9775, 0.8566], ["O", 0.219, 0.1894, 0.7441], ["O", 0.0036, 0.4932, 0.962], ["Zr", 0.0277, 0.701, 0.8122], ["Zr", 0.3271, 0.3686, 0.8252], ["Zr", 0.1639, 0.9931, 0.872], ["Zr", 0.8028, 0.285, 0.7615], ["O", 0.4611, 0.8707, 0.6999], ["O", 0.6618, 0.8422, 0.6489], ["O", 0.4089, 0.3203, 0.911], ["O", 0.0204, 0.8064, 0.8502], ["O", 0.6658, 0.3269, 0.6488], ["Sr", 0.7235, 0.6963, 0.7576], ["O", 0.1848, 0.3367, 0.9601], ["O", 0.2876, 0.4567, 0.7848], ["O", 0.8346, 0.6956, 0.9627], ["O", 0.3554, 0.5564, 0.7061], ["Zr", 0.1394, 0.9599, 0.7611], ["O", 0.0047, 0.3531, 0.909], ["O", 0.4992, 0.434, 0.7371], ["O", 0.8227, 0.556, 0.8373], ["O", 0.2677, 0.0198, 0.9124], ["O", 0.678, 0.8489, 0.962], ["Zr", 0.9825, 0.2116, 0.8708], ["O", 0.3613, 0.0371, 0.7666], ["Zr", 0.6623, 0.0056, 0.9345], ["O", 0.9046, 0.4829, 0.7902], ["O", 0.6998, 0.6812, 0.9021], ["Zr", 0.3841, 0.1002, 0.8147], ["Zr", 0.0223, 0.6289, 0.7372], ["O", 0.0315, 0.3294, 0.757], ["Zr", 0.985, 0.1328, 0.741], ["O", 0.5058, 0.5155, 0.9632], ["Sr", 0.3636, 0.703, 0.8623], ["Zr", 0.5691, 0.0814, 0.8711], ["Zr", 0.2981, 0.4079, 0.7405], ["Zr", 0.9838, 0.1509, 0.6733], ["O", 0.8426, 0.1624, 0.6469], ["O", 0.1792, 0.919, 0.804], ["O", 0.9064, 0.0382, 0.8452], ["Zr", 0.3034, 0.8697, 0.9328], ["O", 0.4518, 0.529, 0.8477], ["O", 0.5887, 0.9704, 0.8368], ["O", 0.1539, 0.323, 0.6479], ["O", 0.4687, 0.0047, 0.6487], ["O", 0.2579, 0.1577, 0.8408], ["Zr", 0.8591, 0.8544, 0.9337], ["Zr", 0.6456, 0.9902, 0.7245], ["O", 0.9902, 0.0046, 0.7043], ["O", 0.8508, 0.684, 0.6504], ["Zr", 0.1761, 0.5171, 0.9315], ["O", 0.5158, 0.5369, 0.6528], ["O", 0.1655, 0.8354, 0.9651], ["Zr", 0.3437, 0.9599, 0.686], ["O", 0.7677, 0.0612, 0.7629], ["O", 0.1328, 0.6344, 0.701], ["O", 0.799, 0.2356, 0.8602], ["Zr", 0.169, 0.5029, 0.6788], ["O", 0.9789, 0.0009, 0.7721], ["Zr", 0.2311, 0.1855, 0.933], ["O", 0.3398, 0.1619, 0.9657], ["O", 0.1138, 0.3117, 0.7044], ["O", 0.8327, 0.1212, 0.7068], ["Zr", 0.9874, 0.833, 0.6831]]}, "structure_after_r2scan": {"lattice_angstrom": [[9.228, 5.328, 0.0], [-9.228, 5.328, 0.0], [0.0, 0.0, 44.736]], "sites_fractional": [["Si", 1.0, 0.4989, 0.6131], ["Si", 0.1662, 0.836, 0.6148], ["Si", 0.9972, 0.9936, 0.6114], ["Si", 0.1614, 0.3313, 0.6121], ["Si", 0.33, 0.6654, 0.6135], ["Si", 0.3342, 0.1685, 0.6049], ["Si", 0.5008, 0.5052, 0.6151], ["Si", 0.6659, 0.8343, 0.6133], ["Si", 0.4996, 0.0029, 0.6133], ["Si", 0.6686, 0.3312, 0.614], ["Si", 0.834, 0.6658, 0.6143], ["Si", 0.8325, 0.1658, 0.612], ["C", 0.1668, 0.67, 0.5997], ["C", 0.3314, 0.9998, 0.5985], ["C", 0.1646, 0.1652, 0.5985], ["C", 0.3316, 0.4987, 0.5997], ["C", 0.4975, 0.8333, 0.5996], ["C", 0.5009, 0.3372, 0.5997], ["C", 0.6673, 0.6671, 0.5996], ["C", 0.833, 0.9984, 0.5983], ["C", 0.6658, 0.165, 0.5985], ["C", 0.8335, 0.4999, 0.5993], ["C", 0.0004, 0.8307, 0.5988], ["C", 0.9984, 0.3328, 0.5977], ["Si", 0.1664, 0.6675, 0.5571], ["Si", 0.3326, 0.9989, 0.5557], ["Si", 0.1657, 0.1664, 0.5554], ["Si", 0.3332, 0.5003, 0.5569], ["Si", 0.4997, 0.8333, 0.557], ["Si", 0.5009, 0.335, 0.5561], ["Si", 0.6668, 0.6667, 0.5571], ["Si", 0.8325, 0.9989, 0.5564], ["Si", 0.6671, 0.1663, 0.5566], ["Si", 0.8337, 0.4999, 0.5571], ["Si", 0.9996, 0.8317, 0.5566], ["Si", 0.9994, 0.3337, 0.5562], ["C", 0.1667, 0.5, 0.5423], ["C", 0.3333, 0.8333, 0.5423], ["C", 0.1667, 1.0, 0.5423], ["C", 0.3333, 0.3333, 0.5423], ["C", 0.5, 0.6667, 0.5423], ["C", 0.5, 0.1667, 0.5423], ["C", 0.6667, 0.5, 0.5423], ["C", 0.8333, 0.8333, 0.5423], ["C", 0.6667, 1.0, 0.5423], ["C", 0.8333, 0.3333, 0.5423], ["C", 0.0, 0.6667, 0.5423], ["C", 0.0, 0.1667, 0.5423], ["Si", 0.1667, 0.5, 0.5], ["Si", 0.3333, 0.8333, 0.5], ["Si", 0.1667, 1.0, 0.5], ["Si", 0.3333, 0.3333, 0.5], ["Si", 0.5, 0.6667, 0.5], ["Si", 0.5, 0.1667, 0.5], ["Si", 0.6667, 0.5, 0.5], ["Si", 0.8333, 0.8333, 0.5], ["Si", 0.6667, 1.0, 0.5], ["Si", 0.8333, 0.3333, 0.5], ["Si", 0.0, 0.6667, 0.5], ["Si", 0.0, 0.1667, 0.5], ["C", 0.1667, 0.6667, 0.4859], ["C", 0.3333, 0.0, 0.4859], ["C", 0.1667, 0.1667, 0.4859], ["C", 0.3333, 0.5, 0.4859], ["C", 0.5, 0.8333, 0.4859], ["C", 0.5, 0.3333, 0.4859], ["C", 0.6667, 0.6667, 0.4859], ["C", 0.8333, 0.0, 0.4859], ["C", 0.6667, 0.1667, 0.4859], ["C", 0.8333, 0.5, 0.4859], ["C", 0.0, 0.8333, 0.4859], ["C", 0.0, 0.3333, 0.4859], ["Si", 0.1667, 0.6667, 0.4437], ["Si", 0.3333, 0.0, 0.4437], ["Si", 0.1667, 0.1667, 0.4437], ["Si", 0.3333, 0.5, 0.4437], ["Si", 0.5, 0.8333, 0.4437], ["Si", 0.5, 0.3333, 0.4437], ["Si", 0.6667, 0.6667, 0.4437], ["Si", 0.8333, 0.0, 0.4437], ["Si", 0.6667, 0.1667, 0.4437], ["Si", 0.8333, 0.5, 0.4437], ["Si", 0.0, 0.8333, 0.4437], ["Si", 0.0, 0.3333, 0.4437], ["C", 1.0, 0.5, 0.4298], ["C", 0.1667, 0.8333, 0.4298], ["C", 0.0, 0.0, 0.4298], ["C", 0.1667, 0.3333, 0.4298], ["C", 0.3333, 0.6667, 0.4298], ["C", 0.3333, 0.1667, 0.4298], ["C", 0.5, 0.5, 0.4298], ["C", 0.6667, 0.8333, 0.4298], ["C", 0.5, 1.0, 0.4298], ["C", 0.6667, 0.3333, 0.4298], ["C", 0.8333, 0.6667, 0.4298], ["C", 0.8333, 0.1667, 0.4298], ["Si", 1.0, 0.5, 0.3874], ["Si", 0.1667, 0.8333, 0.3874], ["Si", 0.0, 0.0, 0.3874], ["Si", 0.1667, 0.3333, 0.3874], ["Si", 0.3333, 0.6667, 0.3874], ["Si", 0.3333, 0.1667, 0.3874], ["Si", 0.5, 0.5, 0.3874], ["Si", 0.6667, 0.8333, 0.3874], ["Si", 0.5, 1.0, 0.3874], ["Si", 0.6667, 0.3333, 0.3874], ["Si", 0.8333, 0.6667, 0.3874], ["Si", 0.8333, 0.1667, 0.3874], ["C", 0.1667, 0.6667, 0.3734], ["C", 0.3333, 0.0, 0.3734], ["C", 0.1667, 0.1667, 0.3734], ["C", 0.3333, 0.5, 0.3734], ["C", 0.5, 0.8333, 0.3734], ["C", 0.5, 0.3333, 0.3734], ["C", 0.6667, 0.6667, 0.3734], ["C", 0.8333, 0.0, 0.3734], ["C", 0.6667, 0.1667, 0.3734], ["C", 0.8333, 0.5, 0.3734], ["C", 0.0, 0.8333, 0.3734], ["C", 0.0, 0.3333, 0.3734], ["H", 0.1667, 0.6667, 0.3494], ["H", 0.3333, 0.0, 0.3494], ["H", 0.1667, 0.1667, 0.3494], ["H", 0.3333, 0.5, 0.3494], ["H", 0.5, 0.8333, 0.3494], ["H", 0.5, 0.3333, 0.3494], ["H", 0.6667, 0.6667, 0.3494], ["H", 0.8333, 0.0, 0.3494], ["H", 0.6667, 0.1667, 0.3494], ["H", 0.8333, 0.5, 0.3494], ["H", 0.0, 0.8333, 0.3494], ["H", 0.0, 0.3333, 0.3494], ["Si", 0.0003, 0.4989, 0.9993], ["Si", 0.1646, 0.8323, 0.0015], ["Si", 0.0047, 0.002, 0.9991], ["Si", 0.1705, 0.3314, 0.9982], ["Si", 0.3307, 0.6669, 0.9994], ["Si", 0.337, 0.1648, 0.0019], ["Si", 0.5012, 0.5017, 0.9997], ["Si", 0.6681, 0.8325, 0.9999], ["Si", 0.4968, 0.9969, 0.0006], ["Si", 0.6683, 0.3361, 0.9993], ["Si", 0.8342, 0.6701, 0.9992], ["Si", 0.831, 0.1672, 0.9994], ["C", 0.1649, 0.6648, 0.0143], ["C", 0.3332, 0.9974, 0.0153], ["C", 0.1688, 0.1671, 0.0138], ["C", 0.3329, 0.5003, 0.013], ["C", 0.5005, 0.8314, 0.0136], ["C", 0.5023, 0.3355, 0.0139], ["C", 0.6671, 0.6671, 0.014], ["C", 0.8355, 0.0014, 0.0128], ["C", 0.6646, 0.1664, 0.0136], ["C", 0.8356, 0.5026, 0.0132], ["C", 0.9997, 0.835, 0.0142], ["C", 0.0016, 0.3317, 0.0126], ["Si", 0.1659, 0.6658, 0.0562], ["Si", 0.3335, 0.9994, 0.0568], ["Si", 0.1665, 0.1667, 0.0561], ["Si", 0.3329, 0.4999, 0.0557], ["Si", 0.4999, 0.8325, 0.056], ["Si", 0.5008, 0.3341, 0.0561], ["Si", 0.6667, 0.6667, 0.0561], ["Si", 0.8339, 0.0003, 0.0557], ["Si", 0.666, 0.1666, 0.056], ["Si", 0.834, 0.5009, 0.0557], ["Si", 0.9996, 0.8336, 0.0562], ["Si", 0.0005, 0.3329, 0.0556], ["C", 0.1667, 0.5, 0.0702], ["C", 0.3333, 0.8333, 0.0702], ["C", 0.1667, 1.0, 0.0702], ["C", 0.3333, 0.3333, 0.0702], ["C", 0.5, 0.6667, 0.0702], ["C", 0.5, 0.1667, 0.0702], ["C", 0.6667, 0.5, 0.0702], ["C", 0.8333, 0.8333, 0.0702], ["C", 0.6667, 1.0, 0.0702], ["C", 0.8333, 0.3333, 0.0702], ["C", 0.0, 0.6667, 0.0702], ["C", 0.0, 0.1667, 0.0702], ["Si", 0.1667, 0.5, 0.1126], ["Si", 0.3333, 0.8333, 0.1126], ["Si", 0.1667, 1.0, 0.1126], ["Si", 0.3333, 0.3333, 0.1126], ["Si", 0.5, 0.6667, 0.1126], ["Si", 0.5, 0.1667, 0.1126], ["Si", 0.6667, 0.5, 0.1126], ["Si", 0.8333, 0.8333, 0.1126], ["Si", 0.6667, 1.0, 0.1126], ["Si", 0.8333, 0.3333, 0.1126], ["Si", 0.0, 0.6667, 0.1126], ["Si", 0.0, 0.1667, 0.1126], ["C", 0.1667, 0.6667, 0.1267], ["C", 0.3333, 0.0, 0.1267], ["C", 0.1667, 0.1667, 0.1267], ["C", 0.3333, 0.5, 0.1267], ["C", 0.5, 0.8333, 0.1267], ["C", 0.5, 0.3333, 0.1267], ["C", 0.6667, 0.6667, 0.1267], ["C", 0.8333, 0.0, 0.1267], ["C", 0.6667, 0.1667, 0.1267], ["C", 0.8333, 0.5, 0.1267], ["C", 0.0, 0.8333, 0.1267], ["C", 0.0, 0.3333, 0.1267], ["Si", 0.1667, 0.6667, 0.1689], ["Si", 0.3333, 0.0, 0.1689], ["Si", 0.1667, 0.1667, 0.1689], ["Si", 0.3333, 0.5, 0.1689], ["Si", 0.5, 0.8333, 0.1689], ["Si", 0.5, 0.3333, 0.1689], ["Si", 0.6667, 0.6667, 0.1689], ["Si", 0.8333, 0.0, 0.1689], ["Si", 0.6667, 0.1667, 0.1689], ["Si", 0.8333, 0.5, 0.1689], ["Si", 0.0, 0.8333, 0.1689], ["Si", 0.0, 0.3333, 0.1689], ["C", 1.0, 0.5, 0.1828], ["C", 0.1667, 0.8333, 0.1828], ["C", 0.0, 0.0, 0.1828], ["C", 0.1667, 0.3333, 0.1828], ["C", 0.3333, 0.6667, 0.1828], ["C", 0.3333, 0.1667, 0.1828], ["C", 0.5, 0.5, 0.1828], ["C", 0.6667, 0.8333, 0.1828], ["C", 0.5, 1.0, 0.1828], ["C", 0.6667, 0.3333, 0.1828], ["C", 0.8333, 0.6667, 0.1828], ["C", 0.8333, 0.1667, 0.1828], ["Si", 1.0, 0.5, 0.2251], ["Si", 0.1667, 0.8333, 0.2251], ["Si", 0.0, 0.0, 0.2251], ["Si", 0.1667, 0.3333, 0.2251], ["Si", 0.3333, 0.6667, 0.2251], ["Si", 0.3333, 0.1667, 0.2251], ["Si", 0.5, 0.5, 0.2251], ["Si", 0.6667, 0.8333, 0.2251], ["Si", 0.5, 1.0, 0.2251], ["Si", 0.6667, 0.3333, 0.2251], ["Si", 0.8333, 0.6667, 0.2251], ["Si", 0.8333, 0.1667, 0.2251], ["C", 0.1667, 0.6667, 0.2392], ["C", 0.3333, 0.0, 0.2392], ["C", 0.1667, 0.1667, 0.2392], ["C", 0.3333, 0.5, 0.2392], ["C", 0.5, 0.8333, 0.2392], ["C", 0.5, 0.3333, 0.2392], ["C", 0.6667, 0.6667, 0.2392], ["C", 0.8333, 0.0, 0.2392], ["C", 0.6667, 0.1667, 0.2392], ["C", 0.8333, 0.5, 0.2392], ["C", 0.0, 0.8333, 0.2392], ["C", 0.0, 0.3333, 0.2392], ["H", 0.1667, 0.6667, 0.2631], ["H", 0.3333, 0.0, 0.2631], ["H", 0.1667, 0.1667, 0.2631], ["H", 0.3333, 0.5, 0.2631], ["H", 0.5, 0.8333, 0.2631], ["H", 0.5, 0.3333, 0.2631], ["H", 0.6667, 0.6667, 0.2631], ["H", 0.8333, 0.0, 0.2631], ["H", 0.6667, 0.1667, 0.2631], ["H", 0.8333, 0.5, 0.2631], ["H", 0.0, 0.8333, 0.2631], ["H", 0.0, 0.3333, 0.2631], ["O", 0.0156, 0.0069, 0.9614], ["O", 0.1879, 0.6734, 0.9098], ["Zr", 0.8491, 0.6468, 0.8771], ["O", 0.4302, 0.1626, 0.7044], ["O", 0.1255, 0.5958, 0.7731], ["O", 0.8153, 0.9925, 0.911], ["Zr", 0.7522, 0.3176, 0.8299], ["O", 0.8133, 0.1674, 0.9625], ["Zr", 0.5086, 0.5117, 0.9198], ["O", 0.1184, 0.5673, 0.8311], ["O", 0.5512, 0.2141, 0.8478], ["O", 0.1179, 0.3129, 0.839], ["O", 0.4863, 0.8902, 0.9057], ["Zr", 0.5057, 0.6902, 0.6785], ["O", 0.9629, 0.7127, 0.7691], ["O", 0.689, 0.7678, 0.8041], ["O", 0.3236, 0.6513, 0.6507], ["O", 0.6627, 0.165, 0.9131], ["O", 0.4302, 0.2796, 0.7938], ["O", 0.115, 0.1283, 0.8931], ["O", 0.3144, 0.6687, 0.9627], ["O", 0.1711, 0.8743, 0.7136], ["O", 0.6845, 0.3475, 0.9631], ["Zr", 0.4919, 0.2318, 0.7486], ["Zr", 0.0738, 0.4092, 0.7997], ["O", 0.8783, 0.6538, 0.7127], ["O", 0.8301, 0.4902, 0.9017], ["O", 0.9849, 0.8284, 0.9025], ["O", 0.3479, 0.5391, 0.9084], ["O", 0.5912, 0.0982, 0.7385], ["Zr", 0.7555, 0.9581, 0.8163], ["O", 0.8622, 0.2109, 0.808], ["O", 0.633, 0.7554, 0.7152], ["Zr", 0.8202, 0.3497, 0.9321], ["O", 0.735, 0.3759, 0.7412], ["O", 0.487, 0.9775, 0.9637], ["O", 0.6087, 0.1845, 0.7946], ["O", 0.0045, 0.9901, 0.6481], ["O", 0.1738, 0.8562, 0.6524], ["Sr", 0.6585, 0.4498, 0.6882], ["O", 0.0178, 0.4971, 0.6489], ["O", 0.3415, 0.9533, 0.856], ["O", 0.2027, 0.1691, 0.7455], ["O", 0.0007, 0.4844, 0.9621], ["Zr", 0.0282, 0.6715, 0.8119], ["Zr", 0.3233, 0.3451, 0.8242], ["Zr", 0.1632, 0.9732, 0.8716], ["Zr", 0.7696, 0.2205, 0.7662], ["O", 0.4545, 0.8521, 0.6987], ["O", 0.6572, 0.8327, 0.6497], ["O", 0.4084, 0.3075, 0.912], ["O", 0.0278, 0.7825, 0.8503], ["O", 0.6609, 0.3245, 0.6489], ["Sr", 0.7159, 0.6728, 0.7597], ["O", 0.1831, 0.3283, 0.9606], ["O", 0.2648, 0.4212, 0.7841], ["O", 0.835, 0.6911, 0.963], ["O", 0.3367, 0.5367, 0.7047], ["Zr", 0.1377, 0.9271, 0.7592], ["O", 0.0013, 0.3373, 0.9098], ["O", 0.4848, 0.4202, 0.737], ["O", 0.8192, 0.532, 0.8373], ["O", 0.268, 0.005, 0.9122], ["O", 0.6796, 0.8428, 0.9624], ["Zr", 0.9746, 0.1836, 0.8731], ["O", 0.3548, 0.0376, 0.7662], ["Zr", 0.6612, 0.9959, 0.9356], ["O", 0.8799, 0.4343, 0.79], ["O", 0.7002, 0.6715, 0.9024], ["Zr", 0.3855, 0.0799, 0.8139], ["Zr", 0.9563, 0.5466, 0.7442], ["O", 0.9927, 0.2934, 0.7565], ["Zr", 0.9767, 0.1004, 0.742], ["O", 0.5052, 0.5105, 0.9633], ["Sr", 0.3554, 0.6798, 0.8624], ["Zr", 0.5606, 0.0562, 0.8728], ["Zr", 0.284, 0.3841, 0.7391], ["Zr", 0.9707, 0.1269, 0.6743], ["O", 0.8409, 0.1591, 0.6481], ["O", 0.1837, 0.8827, 0.8019], ["O", 0.9021, 0.0061, 0.8481], ["Zr", 0.3004, 0.8525, 0.9337], ["O", 0.4373, 0.5031, 0.8484], ["O", 0.5839, 0.9333, 0.8413], ["O", 0.143, 0.3117, 0.6486], ["O", 0.4764, 0.0071, 0.6488], ["O", 0.2529, 0.1317, 0.8384], ["Zr", 0.8595, 0.8443, 0.9334], ["Zr", 0.6343, 0.946, 0.7256], ["O", 0.9757, 0.9712, 0.7051], ["O", 0.8469, 0.6766, 0.6508], ["Zr", 0.1725, 0.5016, 0.9322], ["O", 0.5064, 0.5227, 0.6519], ["O", 0.1645, 0.8313, 0.9654], ["Zr", 0.3608, 0.9698, 0.6864], ["O", 0.7568, 0.0087, 0.7649], ["O", 0.0601, 0.5294, 0.7096], ["O", 0.7907, 0.2083, 0.8625], ["Zr", 0.1512, 0.4788, 0.6788], ["O", 0.9767, 0.9637, 0.7714], ["Zr", 0.2303, 0.1705, 0.9331], ["O", 0.3409, 0.1558, 0.9661], ["O", 0.1046, 0.2803, 0.7048], ["O", 0.8203, 0.0882, 0.7083], ["Zr", 0.991, 0.8102, 0.6839]]}, "definitions": "The barrier for holes is the channel's valence edge less the insulator's, and that for electrons is the insulator's conduction edge less the channel's. By our own rule, the glass's valence edge passes over one filled level for every 20 anions, which in oxides usually puts it 0.2 to 0.7 eV under the highest, and with nitrogen can put it further. Its conduction edge passes over up to as many empty levels that are spread over fewer than ten atoms.", "run_times": ["r²SCAN and HSE06 on the channel's crystal (8 atoms): 8 s on 16 vCPUs (Intel Xeon).", "melt, quench and vibrations of the glass with PET-MAD, 6 runs (99 atoms): 1,407 to 3,397 s each on 4 vCPUs (AMD EPYC).", "r²SCAN relaxation of the glass in the DFT code, 6 runs (99 atoms): 95 to 653 s each on 16 vCPUs (AMD EPYC, Intel Xeon).", "levels of the glass in the DFT code, once with HSE06 and twice with dielectric-dependent PBE0, 6 runs (99 atoms): 239 to 383 s each on 16 vCPUs (AMD EPYC, Intel Xeon).", "melt and quench of the insulator on the channel with PET-MAD, 10 runs (273 atoms): 1,132 to 1,866 s each on 16 vCPUs (AMD EPYC).", "r²SCAN relaxation of the stack in the DFT code, 10 runs (369 atoms): 222 to 398 s each on 16 vCPUs (AMD EPYC, Intel Xeon)."]}